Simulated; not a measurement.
{"formula": "MgOsF6", "space_group": "R-3", "property": "relaxed structure and formation energy", "method": {"name": "r²SCAN", "program": "our DFT code", "known_error": "On oxides and halides in our tests, it missed measured formation enthalpies by 0.07 eV per atom and volumes by 1% on average. Its competing phases and elements may have used any of our builds. Put on one zero, their energies agreed within 0.13 meV per atom in nine of ten, but about one magnetic run in fifty ended in another state."}, "notes": ["The values with spin–orbit coupling rest on a further run, with no atom moved and the spins started along c. All the others leave it out. In our tests on six compounds, our DFT code and VASP differed by 0.01 eV per atom on average in the coupling's effect on the formation energy.", "The hull is built from a list of measured and predicted phases of these elements, in the same method. Most of those were relaxed by a learned potential and then loosely by DFT, which in a few left the potential's cell as it was.", "In our tests the cohesive energies of 22 transition metals missed by 0.4 eV per atom on average, and a compound carries its elements' errors in proportion.", "The formation energy is relative to hcp Mg, hcp Os and F₂ molecules.", "Our list of phases has no other structure of this formula, so none was compared.", "The magnetic orders were compared without spin–orbit coupling, which is strong on Os, and can change which is lowest.", "r²SCAN can choose the wrong magnetic order, or give one to a crystal that really has none."], "caution": "Some of these results are doubtful; see the notes after them.", "values": {"formation_energy_eV_per_atom": -2.6, "energy_above_hull_meV_per_atom": 0, "cohesive_energy_eV_per_atom": 4.49, "band_gap_eV": 0.62, "gap_is_direct": false, "least_direct_gap_eV": 0.7, "density_g_per_cm3": 5.35, "volume_Å3_per_atom": 12.74, "magnetic_order": "ferromagnetic", "kind_of_order_is_decided_in_this_method": false, "net_moment_μB_per_formula_unit": 2.0, "formation_energy_with_spin_orbit_eV_per_atom": -2.616, "band_gap_with_spin_orbit_eV": 0.65, "dimensions_of_bonding": 3, "is_polar": false, "nearest_neighbours_Å": {"Os–F": 1.95, "Mg–F": 1.98}, "neighbours": {"Mg": "6 F at 1.98 Å [MgF₆ octahedron]", "Os": "6 F at 1.95 Å [OsF₆ octahedron]", "F": "1 Os at 1.95 Å and 1 Mg at 1.98 Å"}, "shortest_distances_of_other_pairs_Å": {"Mg–Os": 3.72}, "lowest_mixture_of_other_formulas": [{"formula": "OsF5", "space_group": "P2_1/c", "share_of_atoms": 0.6, "formation_energy_eV_per_atom": -1.936, "structure_is_from": "the Materials Project"}, {"formula": "MgF2", "space_group": "P4_2/mnm", "share_of_atoms": 0.375, "formation_energy_eV_per_atom": -3.835, "structure_is_from": "the Materials Project"}, {"formula": "Os", "share_of_atoms": 0.025}], "energy_above_that_mixture_meV_per_atom": 0}, "structure": {"cell": {"a": 5.058, "c": 13.794}, "sites": [["Mg", "3a", 0, 0, 0], ["Os", "3b", 0, 0, 0.5], ["F", "18f", 0.0051, 0.3766, 0.2499]], "relaxed_in": "r²SCAN", "before_relaxation": {"source": "a calculated one, made by putting other elements into a structure from the Materials Project or the Crystallography Open Database and relaxing it with the learned potential PET-OMat", "space_group": "R-3", "cell": {"a": 5.345, "c": 13.745}, "sites": [["Mg", "3a", 0, 0, 0], ["Os", "3b", 0, 0, 0.5], ["F", "18f", 0.0041, 0.406, 0.2495]]}}, "notes_on_the_results": {"notes": ["DFT reaches this structure both by itself and after a learned potential has taken the relaxation's first steps. No distortion of lower symmetry was looked for, except any that an order of spins or orbitals brings, so the crystal may be unstable against one.", "Another state ties with parallel spins, which are shown by convention.", "The lowest orders that were compared lie within 1 meV per magnetic atom of each other, so in this method the crystal would order only below about 10 K, if at all, unless other pairs of spins couple more strongly.", "Through its 6 F, Mg shares corners with 6 Os. Through its 6 F, Os shares corners with 6 Mg.", "The magnetic order is undecided, since the lowest states are too close to rank with confidence.", "A distortion to a lower symmetry strains the crystal by up to 1.2% and shifts atoms by up to 0.03 Å, which is averaged out in the structure that is given. Before that averaging, Os has 6 F (4 at 1.94 and 2 at 1.97 Å).", "The band gap is indirect, from the zone-boundary point k = (0, 0, 1.5) to the zone-boundary point k = (0.5, 0, 0.5). Both edges of the gap belong to the minority spin. The least direct gap within one spin lies at the zone-boundary point k = (0.5, 0, 0.5). Here k is in the reciprocal axes of the conventional cell.", "Without a U, the gap in r²SCAN of a compound with moments on an open d shell can be several times too narrow.", "By the formula's charges, its Os has four 5d electrons, and in an octahedron spin–orbit coupling usually leaves such an ion with no moment (J = 0). So the real crystal may well have no moments on Os, and no order of them. In our tests K₂OsBr₆ and Ba₂YIrO₆ kept their moments even with the coupling, though both are really non-magnetic (Warzanowski et al., doi:10.1103/PhysRevB.108.125120, 2023; and Hammerath et al., arXiv:1707.06027, 2017)."]}, "run_times": {"relaxation_and_ground_state": ["Our DFT code, r²SCAN single point, 6 runs (spin-polarised): from 10 s (8 atoms, 5×5×5 k-mesh, light settings) to 16 s (16 atoms, 108 k-points, light settings) on 4 vCPUs (Intel Xeon), summing to 82 s.", "Our DFT code, r²SCAN single point (8 atoms, 10×10×10 k-mesh, spin-polarised): 15 s on 16 vCPUs (Intel Xeon).", "Our DFT code, r²SCAN relaxation, 2 runs (8 atoms, spin-polarised): 25 s (5×5×5 k-mesh, 7 steps) and 49 s (432 k-points, 9 steps) on 16 vCPUs (Intel Xeon).", "Our DFT code, r²SCAN single point, 8 runs (8 atoms, light settings): from 8 s (6×6×6 k-mesh) to 22 s (5×5×5 k-mesh, spin-polarised) on 4 vCPUs (Intel Xeon), summing to 1.7 min.", "Our DFT code, r²SCAN single point, 12 runs (spin-polarised): from 5 s (16 atoms, 72 k-points, light settings) to 54 s (32 atoms, 64 k-points, light settings) on 16 vCPUs (Intel Xeon), summing to 4.0 min.", "Our DFT code, r²SCAN relaxation, 2 runs (spin-polarised): 50 s (16 atoms, 90 k-points, 8 steps) and 53 s (8 atoms, 210 k-points, 14 steps) on 16 vCPUs (Intel Xeon).", "Our DFT code, r²SCAN single point with band energies, 2 runs (8 atoms, 448 k-points, spin-polarised): 10 s (bands at 44 k-points) and 23 s (bands at 658 k-points) on 16 vCPUs (Intel Xeon).", "Our DFT code, r²SCAN single point with band energies (8 atoms, 5×5×5 k-mesh, bands at 16 k-points, spin-polarised): 16 s on 4 vCPUs (Intel Xeon).", "Our DFT code, r²SCAN+SOC single point with band energies (8 atoms, 5×5×5 k-mesh, bands at 16 k-points): 18 s on 16 vCPUs (Intel Xeon).", "Together these used 2.4 vCPU-hours."]}}